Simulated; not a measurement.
{"formula": "Sc5IrPt2In2", "space_group": "P4/mbm", "property": "optical response and colour of a metal", "method": {"name": "r²SCAN", "program": "dft", "known_error": "In our tests on 21 metals, its reflectance near 633 nm missed the measured one by 4 percentage points in the median, but by 19 to 28 in copper, TiN and AuAl₂, and in an earlier test by 38 in VN."}, "notes": ["The spectrum is that of independent particles, without local fields or spin–orbit coupling. The free electrons' damping isn't calculated, but taken as 0.1 eV. The transitions between bands are smeared by 0.1 eV, and their lifetimes, which would smooth peaks and dips, are left out.", "A reflectance is a flat surface's at normal incidence, and the colour is that of its mirror reflection in daylight. They and ε are means over polarisations. The film is free-standing and has that mean ε, and the sunlight is AM1.5G. The sphere is far smaller than the wavelength, and a value for a range is a mean over photon energy.", "The lowest plasmon is taken as the first energy at which ε₁ rises through zero with an ε₂ under 2, or under 5 if that zero is sharp. The strongest peak of energy loss can lie far higher. Over 8 eV ε₁ often grazes zero, so the plasmon can be many eV wide, and another zero could have counted. Its energy hasn't been tested against measurement."], "structure": {"cell": {"a": 11.231, "c": 3.25}, "sites": [["Sc", "2c", 0, 0.5, 0.5], ["Sc", "8j", 0.0661, 0.1894, 0.5], ["Ir", "2a", 0, 0, 0], ["Pt", "4g", 0.366, 0.866, 0], ["In", "4g", 0.1734, 0.6734, 0]], "relaxed_in": "r²SCAN", "starting_structure": "a calculated one from the Alexandria database"}, "values": {"unscreened_plasma_energy_of_free_electrons_eV": 2.82, "least_unscreened_plasma_energy_over_polarisations_eV": 2.75, "polarisation_of_plasmon_and_onset": "none, as they are those of the mean ε", "lowest_plasmon_eV": 12.55, "interband_onset_eV": null, "reflectance_percent": {"450 nm": 51, "550 nm": 55, "633 nm": 56, "650 nm": 56}, "permittivity_at_633_nm": {"ε1": -1.5, "ε2": 21}, "interband_ε2": {"0.5 eV": 74, "0.75 eV": 57, "1 eV": 35, "1.25 eV": 29, "1.5 eV": 31, "2 eV": 21, "3 eV": 13, "5 eV": 9.6}, "plasmonic_quality_−ε1/ε2_at_633_nm": 0.07, "colour_CIELAB": {"L*": 79, "a*": 1, "b*": 4, "C*": 4}, "sunlight_absorbed_by_an_opaque_piece_percent": 41, "daylight_through_a_10_nm_film_percent": 23, "width_of_hyperbolic_range_eV": 0.0, "absorption_of_a_small_sphere_in_water_um2_per_um3": {"400 to 700 nm": 16, "700 to 1350 nm": 4.9}, "mean_interband_ε2_from_800_to_2500_nm": 43}, "ground_state": {"method": "r²SCAN", "program": "dft", "energy_above_hull_meV_per_atom": 87, "magnetic_order": "none"}, "notes_on_the_results": {"notes": ["The free electrons' plasma energy is 2.82 eV (2.7 across c and 3.0 along c). The mean ε₁ first rises through zero at 1.24 eV, but with an ε₂ of 29 that is too damped to count as a plasmon. The lowest zero that is sharp, or has little loss, is the plasmon at 12.55 eV.", "The mean ε₂ of the transitions between bands is already over 1 at 0.3 eV, the lowest energy that is looked at, so no onset is given. A clear window, in which it stays under 1 just above the plasmon, is looked for only where the plasmon lies under 5 eV.", "At 633 nm, by axis, ε is 1.1 + 21i across c and −6.9 + 22i along c. Depending on the polarisation, it reflects 54% across c and 62% along c, a contrast of 8 points.", "The absorption of a small sphere of it in water has no strong, clear peak between 0.5 and 5 eV, but rises to 55 μm² per μm³ by 5 eV. The sphere's plasmon needs ε₁ near −3.5 and a small ε₂.", "From 2.84 eV to 3.76 eV, ε₁ is negative for one polarisation and positive for another, and that is the widest of several such stretches. But to count as hyperbolic it has to be larger in size than ε₂ in both, and no such range is 0.05 eV wide. Within that stretch it comes nearest at 3.44 eV, where ε is −1.5 + 9.7i across c and 2.1 + 14i along c."]}, "run_times": {"this_property": ["r²SCAN single point with independent-particle optics (20 atoms, 144 k-points, 72-point k-mesh for the optics, 334 bands, k·p interpolation between the k-points): 7.5 min on 4 vCPUs (Intel Xeon)."]}}